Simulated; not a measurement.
{"formula": "Hg2ZnTe3", "space_group": "Cc", "property": "surface energy and band edges", "of": {"face": "(0 1 0)", "termination": "Te, with HgZnTe at 0.12 Å beneath it as cut"}, "method": {"name": "r²SCAN+rVV10 on a slab, with HSE06 for the band edges that are marked so", "program": "dft", "known_error": "In our tests on ten faces, ionisation energies were on average 0.4 eV off in HSE06 and 0.8 in r²SCAN, and up to 1.1 and 1.7 too low (MgO), and seven faces' affinities 0.3 and 0.4 eV off on average, and up to 0.9 and 1.2; the surface energy is untested."}, "notes": ["The cut breaks 3.5 Hg–Te (2.82 Å) and 3.5 Zn–Te (2.64 Å) bonds per nm², for the two new faces together.", "The slab is bare and stoichiometric. A learned potential (PET-OMat) chose its cut and starting positions, from which r²SCAN+rVV10 relaxed it, with its middle held. A reconstruction may have been missed.", "The remaining notes are on the crystal's structure and ground state.", "With spin–orbit coupling a gap in r²SCAN+rVV10 is usually too narrow, so it needn't be nearer the real one than the gap without."], "caution": "Some of these results are doubtful; see the notes after them.", "values": {"surface_energy_J_per_m2": 0.34, "ionisation_energy_eV": 5.09, "electron_affinity_eV": 4.88, "ionisation_energy_hse06_eV": 5.31, "electron_affinity_hse06_eV": 4.65, "gap_at_face_eV": 0.21, "tensile_surface_stress_averaged_over_directions_N_per_m": 0.4, "outer_atoms_move_out_from_slab_middle_A": {"Te": 0.2}}, "structure": {"cell": {"a": 7.79, "b": 13.539, "c": 7.785, "beta": 109.25}, "sites": [["Hg", "4a", 0, 0.0847, 0], ["Hg", "4a", 0.0037, 0.2551, 0.4996], ["Zn", "4a", 0.0009, 0.42, 0.9984], ["Te", "4a", 0.1163, 0.4261, 0.3588], ["Te", "4a", 0.1212, 0.2603, 0.8824], ["Te", "4a", 0.1428, 0.0846, 0.3833]], "relaxed_in": "r²SCAN+rVV10", "starting_structure": "a calculated one from the Alexandria database", "slab": {"atoms": 36, "thickness_A": 20.3, "surface_cell": {"a": 7.79, "b": 7.79, "gamma": 70.8}}}, "ground_state": {"method": "r²SCAN+rVV10", "program": "dft", "energy_above_hull_meV_per_atom": 5, "magnetic_order": "none"}, "notes_on_the_results": {"notes": ["Those differ slightly, which adds to the error of any difference between the runs, and can by itself fail a check.", "The values leave out spin–orbit coupling, which takes the crystal's gap from 0.21 to 0.00 eV, and can move both band edges. If it inverts the bands, the real face may have states that cross the gap.", "Another cut of this face gives 0.3 J/m², as the mean of its two sides.", "The remaining notes are on the crystal's structure and ground state.", "In r²SCAN+rVV10, a gap as narrow as this crystal's is often half the real one, or less."]}, "run_times": {"this_property": ["The learned potential PET-OMat, first guess at the structure, which DFT may not use (12 atoms): 8 s on 4 vCPUs (Intel Xeon).", "The learned potential PET-OMat, screening and relaxations of candidate slabs, 3 runs (at most 128 atoms): from 96 s (1 face) to 3.7 min (14 faces) on 16 vCPUs, summing to 7.6 min.", "r²SCAN+rVV10 single point, 6 runs: from 38 s (12 atoms, 80 k-points) to 1.9 min (36 atoms, 16 k-points, cell with vacuum) on 4 vCPUs, summing to 7.4 min.", "r²SCAN+rVV10 single point (36 atoms, 16 k-points, cell with vacuum): 75 s on 16 vCPUs (Intel Xeon).", "r²SCAN+rVV10 single point (96 atoms, 9 k-points, cell with vacuum): 7 s on one H100 GPU.", "r²SCAN+rVV10 relaxation in a fixed cell (24 atoms, 9 k-points, cell with vacuum, 4 steps): 4.8 min on 4 vCPUs (AMD EPYC 7R13).", "r²SCAN+rVV10 relaxation in a fixed cell, 2 runs (9 k-points, cell with vacuum, 6 steps): 5 s (24 atoms) and 6 s (36 atoms) on one H100 GPU.", "r²SCAN+rVV10 single point with band energies (36 atoms, 16 k-points, bands at 20 k-points, cell with vacuum): 6 s on one H100 GPU.", "r²SCAN+rVV10 single point with band energies, 2 runs (12 atoms, bands at 1 k-point): 27 s (36 k-points) and 40 s (60 k-points) on 4 vCPUs (Intel Xeon Platinum 8488C).", "HSE06 single point (12 atoms, 36 k-points): 19 s on 16 vCPUs (AMD EPYC).", "HSE06 single point with band energies (12 atoms, 36 k-points, bands at 5 k-points): 2.1 min on 16 vCPUs (Intel Xeon).", "HSE06 single point (24 atoms, 9 k-points, cell with vacuum): 16 min on 16 vCPUs (Intel Xeon).", "r²SCAN+rVV10 relaxation in a fixed cell, 9 runs (cell with vacuum): from 39 s (24 atoms, 9 k-points, 6 steps) to 3.3 min (96 atoms, 4 k-points, 6 steps) on 16 vCPUs (AMD EPYC), summing to 13 min.", "r²SCAN+rVV10 single point, 17 runs: from 13 s (24 atoms, 9 k-points, cell with vacuum) to 2.5 min (96 atoms, 9 k-points, cell with vacuum) on 16 vCPUs (AMD EPYC), summing to 19 min.", "r²SCAN+rVV10 single point with band energies, 4 runs (cell with vacuum): from 72 s (36 atoms, 16 k-points, bands at 20 k-points) to 6.2 min (96 atoms, 9 k-points, bands at 12 k-points) on 16 vCPUs (AMD EPYC), summing to 13 min.", "HSE06 single point, 4 runs (cell with vacuum): from 1.9 min (24 atoms, 9 k-points) to 6.0 min (60 atoms, 4 k-points) on 16 vCPUs (AMD EPYC), summing to 13 min.", "Together these used 23 vCPU-hours and 23 s of an H100.", "These runs were for 5 cuts of its faces together."]}}